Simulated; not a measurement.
{"material": "amorphous SiO₂/largely crystalline HfO₂ with an oxide layer of 50% Dy and 50% Pa", "family": "dipole layers between amorphous silica and largely crystalline hafnia", "design": {"dopant": "Dy", "codopant": "Pa", "share": 50}, "added_cations_1e14_per_cm2": {"Dy": 3.63, "Pa": 3.63}, "method": "Learned potentials made this structure. NEP89 quenched the two films, and PET-MAD relaxed them, and then, with every mass set to 25 u, melted the middle of the stack at 5000 K, held it at 3200 K for 4.5 ps, cooled it to 1400 K in 9 ps and then to 100 K, and relaxed it. r²SCAN in our DFT code at 500 eV (PAW, Γ point, dipole correction) then relaxed it for up to 12 steps, towards 0.12 eV/Å. Atoms tagged 0 stayed where the potentials put them, and those tagged 2 moved as one body. The undoped stacks' and crystalline oxides' values were calculated beforehand in our DFT code, with the same PAW files. A threshold shift is the vacuum step of a blank, which is the same stack with a layer of HfO₂, less this stack's. The learned potential is poor for open 4f shells, so it melted Y in place of Dy, and only the DFT relaxation tells the two apart. There Dy is trivalent, with its 4f electrons held in the core, so their levels are left out of the gap.", "check_against_measurements": "This method missed its check: for six elements, differences between mean shifts were 0.32 V off, where 0.25 was allowed and predicting no change gives 0.44. That supports a large change's direction, and not its size. The other quantities are unchecked. Measured with Dy alone, in other stacks: about −0.25 V from a 1 nm cap, of which an unknown share reached the interface (Van Elshocht et al., Journal of Vacuum Science and Technology B 27, 209, 2009). No measured shift was compared for Pa.", "limits": "There is no silicon channel, gate metal or fixed charge, and the layer was put at the interface by hand. The potentials have no explicit long-range electrostatics. PET-MAD's energies favour large dipoles more than r²SCAN's do, so it probably exaggerates differences between layers. The slab's free faces can set its gap. The melt's height is fixed by an assumed volume for each oxide, which the added thickness mostly repeats.", "note": "This is one small glass. Its step scatters from glass to glass by 0.6 to 1.2 V, depending on the layer, so only the mean of many is a prediction. A state's shares are as our DFT code divides it among the atoms, and another division would give other shares.", "caution": "Some of these results are doubtful; see the notes after them.", "zero_of_the_shifts": "The blank only adds HfO₂ to HfO₂, which should shift nothing, yet its vacuum step lies 0.26 ± 0.05 V from that of the stack with no layer, for an unknown cause. So the zero of these shifts is unsure by about that much, and those from the blank were mostly more negative than the measured ones. This layer's mean shift is negative from the blank and positive from the stack with no layer, so the calculation doesn't show which way it moves a threshold.", "threshold_shift_of_all_cells_V": {"mean": -0.192, "standard_error": 0.068, "cells": 128, "mean_from_the_stack_with_no_layer": 0.073}, "r2SCAN": {"vacuum_step_hafnia_less_silica_eV": -0.746, "slab_gap_eV": 2.576, "highest_filled_state_shares": {"O": 0.94, "Si": 0.0, "Hf": 0.05, "Pa": 0.01, "Dy": 0.0}, "lowest_empty_state_shares": {"O": 0.12, "Si": 0.0, "Hf": 0.0, "Pa": 0.88, "Dy": 0.0}, "threshold_shift_V": -0.803, "largest_force_left_eV_per_angstrom": 0.091, "dopants": {"Dy": {"effective_coordination_number": 6.09, "oxygen_bond_angstrom": 2.293, "share_of_its_oxygens_on_Si": 0.33, "share_of_its_oxygens_on_Hf": 0.79}, "Pa": {"effective_coordination_number": 5.44, "oxygen_bond_angstrom": 2.191, "share_of_its_oxygens_on_Si": 0.43, "share_of_its_oxygens_on_Hf": 0.52}}, "Si_O_Si_bridges": 41, "oxygens_on_one_Si": 14, "O_O_bonds": 0}, "structure_from_the_learned_potentials": {"cell_angstrom": [10.5, 10.5, 30.0], "elements": "O O Si O O O O O O O Si O O O Si Si O O Si Si O O Si Si O O Si O Si Si O Si Si Si Si Si O Si Si O Si O Si O O O O O Si O O O O O O Si O O O O O O O Si O O Si O O O O O Hf O O Hf O O O O O Hf Hf Hf O Hf O O O O Hf O O O Hf O O Hf Hf O O O O O O O Hf O O O Hf Hf Hf O O O O O O O O Hf O O O Hf Hf Hf O Hf O Hf O O Hf O O O O Hf Hf Hf O O O Pa O O O Pa Pa O Dy Dy O O Pa O O O Dy O O O O O O Dy", "tags": "010111010010110100001001011111000111000000000101000011110111110111111000211212212211112222212211112211211212211121122121221121121222211211221221111111111111111111111111", "positions_angstrom": [[8.918, 8.432, 8.579], [4.418, 8.656, 12.124], [9.775, 1.052, 7.345], [7.566, 9.968, 10.275], [9.607, 8.7, 11.205], [5.428, 0.564, 11.314], [4.837, 8.443, 8.177], [6.687, 5.687, 15.697], [6.283, 1.078, 8.793], [0.777, 1.049, 6.758], [6.0, 0.933, 15.918], [5.702, 6.305, 5.748], [0.595, 0.302, 11.256], [5.068, 6.615, 10.169], [7.134, 6.383, 6.621], [10.068, 9.907, 12.176], [3.78, 4.45, 5.493], [2.109, 9.531, 5.633], [1.842, 8.138, 6.474], [5.511, 2.351, 8.147], [3.312, 2.519, 18.567], [2.535, 3.349, 7.447], [4.111, 5.93, 6.144], [8.036, 3.754, 10.652], [6.579, 3.515, 7.924], [8.868, 0.328, 12.78], [0.534, 1.398, 10.079], [1.4, 2.069, 16.653], [4.284, 7.181, 12.77], [8.405, 8.591, 10.122], [4.159, 5.885, 7.768], [8.142, 3.76, 7.646], [2.794, 3.078, 9.016], [0.305, 3.243, 17.117], [2.707, 4.704, 11.625], [0.012, 3.538, 12.156], [8.94, 2.442, 7.046], [2.239, 0.499, 6.331], [9.228, 8.556, 6.988], [8.087, 7.658, 6.219], [5.133, 6.892, 8.611], [8.111, 5.044, 6.621], [3.501, 2.99, 6.183], [4.367, 2.756, 9.216], [4.866, 2.257, 6.673], [8.98, 4.098, 11.963], [2.849, 6.98, 5.825], [6.786, 4.756, 10.88], [3.508, 9.333, 8.506], [3.264, 0.193, 7.612], [6.653, 6.576, 8.163], [2.259, 8.384, 8.043], [7.547, 7.325, 10.665], [0.506, 9.482, 13.44], [3.706, 3.615, 12.224], [4.094, 10.112, 11.527], [0.204, 7.961, 6.531], [2.5, 4.354, 10.006], [7.191, 3.315, 14.457], [5.776, 6.482, 12.587], [3.969, 4.359, 15.047], [0.079, 2.764, 10.75], [8.663, 4.085, 9.157], [6.712, 0.825, 10.34], [3.475, 9.797, 10.047], [7.475, 2.206, 10.82], [6.38, 6.298, 11.097], [1.963, 1.75, 9.439], [1.451, 4.439, 17.139], [9.102, 10.183, 6.736], [2.8, 1.732, 5.4], [9.939, 0.973, 8.965], [10.34, 8.029, 24.173], [10.379, 2.584, 18.595], [8.647, 5.24, 20.994], [6.839, 2.781, 24.176], [3.052, 7.544, 19.306], [1.592, 4.074, 24.547], [3.34, 1.306, 22.786], [3.205, 5.033, 19.143], [10.338, 9.28, 22.59], [3.34, 2.78, 24.173], [3.275, 3.192, 16.699], [10.215, 9.195, 20.452], [5.38, 7.977, 20.096], [4.616, 6.048, 15.786], [8.59, 1.635, 24.6], [3.34, 6.557, 22.788], [6.841, 6.556, 22.787], [8.588, 9.324, 24.548], [8.59, 5.444, 23.075], [8.588, 2.751, 20.564], [10.34, 6.558, 22.784], [1.588, 1.633, 24.598], [6.98, 8.742, 17.073], [3.171, 6.229, 12.045], [0.884, 7.672, 17.14], [10.418, 3.814, 20.488], [3.34, 8.03, 24.175], [5.089, 1.634, 24.599], [4.065, 7.36, 14.365], [1.595, 2.548, 20.633], [10.339, 1.307, 22.787], [10.206, 5.12, 18.834], [3.113, 6.53, 16.994], [5.09, 6.884, 24.6], [3.415, 3.568, 20.471], [6.839, 9.279, 22.591], [10.339, 4.031, 22.593], [7.148, 9.946, 18.638], [6.798, 9.305, 20.53], [6.852, 3.883, 20.454], [6.841, 8.029, 24.174], [6.986, 5.521, 18.944], [1.437, 5.181, 20.919], [5.085, 4.075, 24.548], [8.586, 4.076, 24.55], [8.559, 7.646, 17.69], [6.84, 1.307, 22.788], [5.095, 10.386, 20.979], [8.592, 6.883, 24.6], [5.09, 0.194, 23.075], [4.985, 4.672, 17.445], [1.59, 10.093, 20.818], [3.339, 4.03, 22.59], [3.533, 9.17, 20.42], [8.825, 6.496, 19.37], [1.588, 0.194, 23.072], [5.124, 5.295, 20.873], [5.089, 5.444, 23.075], [5.089, 9.324, 24.548], [8.588, 0.195, 23.075], [6.839, 4.029, 22.592], [5.226, 2.765, 20.609], [4.836, 6.234, 19.046], [1.588, 9.324, 24.546], [1.902, 9.809, 15.82], [8.411, 8.032, 20.589], [3.34, 9.278, 22.59], [10.34, 2.78, 24.176], [1.584, 6.148, 18.585], [1.589, 5.444, 23.075], [1.588, 6.884, 24.6], [5.368, 10.028, 16.414], [7.534, 1.223, 16.497], [8.534, 1.748, 14.416], [8.312, 9.157, 15.621], [5.427, 7.497, 17.317], [0.259, 7.471, 19.68], [7.037, 4.066, 16.804], [10.241, 9.111, 16.402], [0.098, 2.515, 13.433], [1.68, 1.127, 18.94], [4.911, 2.8, 13.739], [3.149, 0.39, 12.592], [5.236, 2.325, 16.301], [1.664, 0.725, 14.189], [3.268, 10.11, 18.694], [10.25, 10.194, 18.569], [7.075, 2.944, 18.508], [3.409, 8.752, 17.04], [10.108, 0.629, 15.386], [6.215, 0.941, 14.305], [9.409, 3.409, 16.289], [3.179, 1.913, 14.894], [1.179, 4.626, 12.251], [8.6, 0.036, 20.875], [8.495, 1.289, 18.914]]}, "structure_after_r2SCAN": {"cell_angstrom": [10.5, 10.5, 30.0], "elements": "O O Si O O O O O O O Si O O O Si Si O O Si Si O O Si Si O O Si O Si Si O Si Si Si Si Si O Si Si O Si O Si O O O O O Si O O O O O O Si O O O O O O O Si O O Si O O O O O Hf O O Hf O O O O O Hf Hf Hf O Hf O O O O Hf O O O Hf O O Hf Hf O O O O O O O Hf O O O Hf Hf Hf O O O O O O O O Hf O O O Hf Hf Hf O Hf O Hf O O Hf O O O O Hf Hf Hf O O O Pa O O O Pa Pa O Dy Dy O O Pa O O O Dy O O O O O O Dy", "tags": "010111010010110100001001011111000111000000000101000011110111110111111000211212212211112222212211112211211212211121122121221121121222211211221221111111111111111111111111", "positions_angstrom": [[8.918, 8.432, 8.579], [4.409, 8.689, 12.093], [9.775, 1.052, 7.345], [7.601, 9.945, 10.26], [9.686, 8.549, 11.105], [5.471, 0.585, 11.291], [4.837, 8.443, 8.177], [6.815, 5.544, 15.372], [6.283, 1.078, 8.793], [0.777, 1.049, 6.758], [6.028, 0.713, 15.653], [5.702, 6.305, 5.748], [0.716, 0.164, 11.147], [5.062, 6.581, 10.164], [7.134, 6.383, 6.621], [10.214, 9.732, 12.057], [3.78, 4.45, 5.493], [2.109, 9.531, 5.633], [1.842, 8.138, 6.474], [5.511, 2.351, 8.147], [3.396, 2.159, 18.156], [2.535, 3.349, 7.447], [4.111, 5.93, 6.144], [8.062, 3.756, 10.657], [6.579, 3.515, 7.924], [8.989, 0.172, 12.564], [0.575, 1.338, 10.054], [1.426, 1.94, 16.192], [4.209, 7.211, 12.695], [8.407, 8.545, 10.112], [4.159, 5.885, 7.768], [8.142, 3.76, 7.646], [2.794, 3.078, 9.016], [0.337, 3.074, 16.764], [2.711, 4.701, 11.542], [0.044, 3.481, 12.142], [8.94, 2.442, 7.046], [2.239, 0.499, 6.331], [9.228, 8.556, 6.988], [8.087, 7.658, 6.219], [5.133, 6.892, 8.611], [8.111, 5.044, 6.621], [3.501, 2.99, 6.183], [4.367, 2.756, 9.216], [4.866, 2.257, 6.673], [9.046, 4.105, 11.927], [2.849, 6.98, 5.825], [6.804, 4.742, 10.924], [3.508, 9.333, 8.506], [3.264, 0.193, 7.612], [6.653, 6.576, 8.163], [2.259, 8.384, 8.043], [7.511, 7.321, 10.688], [0.609, 9.308, 13.338], [3.775, 3.622, 12.011], [4.117, 10.15, 11.485], [0.204, 7.961, 6.531], [2.433, 4.382, 9.934], [7.237, 3.066, 14.191], [5.703, 6.488, 12.588], [4.125, 4.165, 14.678], [0.093, 2.676, 10.758], [8.663, 4.085, 9.157], [6.764, 0.812, 10.316], [3.489, 9.816, 10.027], [7.519, 2.193, 10.82], [6.357, 6.276, 11.113], [1.99, 1.735, 9.424], [1.506, 4.243, 16.761], [9.102, 10.183, 6.736], [2.8, 1.732, 5.4], [9.939, 0.973, 8.965], [10.415, 7.767, 23.727], [10.472, 2.294, 18.188], [8.716, 4.979, 20.548], [6.915, 2.519, 23.73], [3.108, 7.178, 19.039], [1.668, 3.812, 24.101], [3.415, 1.044, 22.34], [3.288, 4.648, 18.683], [10.413, 9.019, 22.144], [3.415, 2.518, 23.727], [3.398, 3.066, 16.414], [10.277, 8.923, 20.02], [5.462, 7.708, 19.66], [4.767, 5.838, 15.41], [8.665, 1.374, 24.154], [3.415, 6.295, 22.342], [6.916, 6.294, 22.341], [8.663, 9.062, 24.102], [8.665, 5.182, 22.629], [8.678, 2.471, 20.167], [10.416, 6.296, 22.338], [1.664, 1.372, 24.152], [7.029, 8.508, 16.643], [3.117, 6.251, 11.961], [1.111, 7.455, 16.747], [10.488, 3.512, 20.064], [3.415, 7.768, 23.729], [5.164, 1.372, 24.153], [3.962, 7.362, 14.296], [1.672, 2.252, 20.194], [10.414, 1.045, 22.341], [10.24, 4.817, 18.385], [3.299, 6.205, 16.724], [5.166, 6.622, 24.154], [3.513, 3.24, 20.058], [6.914, 9.018, 22.145], [10.414, 3.769, 22.147], [7.231, 9.662, 18.215], [6.858, 9.038, 20.101], [6.938, 3.624, 20.016], [6.916, 7.767, 23.728], [7.09, 5.278, 18.468], [1.488, 4.931, 20.422], [5.161, 3.813, 24.102], [8.661, 3.814, 24.104], [8.702, 7.465, 17.246], [6.915, 1.045, 22.342], [5.166, 10.118, 20.537], [8.667, 6.622, 24.154], [5.165, -0.068, 22.629], [5.11, 4.451, 17.039], [1.654, 9.826, 20.368], [3.415, 3.768, 22.144], [3.617, 8.878, 19.999], [8.898, 6.235, 18.946], [1.664, -0.068, 22.626], [5.206, 5.014, 20.42], [5.165, 5.182, 22.629], [5.164, 9.062, 24.102], [8.663, -0.067, 22.628], [6.914, 3.767, 22.146], [5.329, 2.479, 20.172], [4.867, 5.978, 18.617], [1.663, 9.063, 24.1], [1.914, 9.75, 15.622], [8.473, 7.762, 20.149], [3.415, 9.017, 22.144], [10.415, 2.518, 23.73], [1.663, 5.856, 18.263], [1.664, 5.182, 22.629], [1.664, 6.622, 24.154], [5.404, 9.79, 16.08], [7.584, 0.92, 16.209], [8.526, 1.454, 14.203], [8.38, 8.926, 15.191], [5.512, 7.27, 16.943], [0.302, 7.191, 19.256], [7.143, 3.868, 16.442], [10.279, 8.768, 16.03], [0.121, 2.407, 13.374], [1.753, 0.793, 18.496], [4.934, 2.519, 13.402], [3.213, 0.505, 12.501], [5.356, 2.135, 16.043], [1.662, 0.716, 14.143], [3.325, 9.756, 18.268], [10.31, 9.894, 18.122], [7.208, 2.711, 18.117], [3.414, 8.438, 16.563], [10.11, 0.424, 15.193], [6.296, 0.692, 14.04], [9.425, 3.212, 15.96], [3.334, 1.741, 14.742], [1.228, 4.55, 12.256], [8.678, -0.235, 20.429], [8.577, 1.01, 18.494]]}, "notes_on_the_results": {"known_limit": "Where our DFT code holds a lanthanide's 4f shell in the core, it uses pslibrary's PAW files with an added f projector. That projector was set by agreement with VASP, so a repeat in VASP isn't wholly independent. "}, "run_times": ["melt and quench of 2 cells with the learned potential PET-MAD, 64 runs (168 atoms): 2,068 to 5,717 s each on 4 vCPUs (AMD EPYC, Intel Xeon).", "r²SCAN relaxation in our DFT code, 128 runs (168 atoms): 324 to 1,745 s each on 16 vCPUs (AMD EPYC, Intel Xeon).", "HSE06 single point in our DFT code, 4 runs (168 atoms): 558 to 1,203 s each on 16 vCPUs (AMD EPYC, Intel Xeon)."]}